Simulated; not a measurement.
{"formula": "Y2TeSe2", "space_group": "Immm", "property": "point defect", "of": {"defect": "F on Se's site"}, "method": {"name": "HSE06 supercell at one k-point, with the atoms held where r²SCAN+rVV10 left them after a search in PBEsol, and corrected for its size", "program": "VASP 6.6.1, with our DFT code for the band gap and the permittivities, and pydefect 0.10.1 for the correction"}, "notes": ["Charges from +1 to −1 were calculated, in a supercell of 50 atoms whose images lie 12.0 Å apart. There, at one mean-value k-point, away from Γ, VASP relaxed eleven defect structures with PBEsol, and then, with r²SCAN+rVV10, the best at each charge that the defect held. A relaxation stops, often at its first step in the second functional, once it is predicted to gain under 4 meV more in the first or 8 meV in the second, and that gain is counted. One that runs out of steps may have up to 50 meV left. The size correction (after Kumagai and Oba) uses a static permittivity of 11.9 to 16.4 by axis.", "Only the nearest neighbours are listed, so longer bonds may be left out.", "A shallow level's depth isn't the hybrid's own, since the model takes its mass and permittivity from the study in r²SCAN.", "The remaining notes are on the crystal's structure and ground state.", "The gap in r²SCAN+rVV10 is typically 20 to 30% too narrow, by our tests.", "With spin–orbit coupling a gap in r²SCAN+rVV10 is usually too narrow, so it needn't be nearer the real one than the gap without."], "caution": "Some of these results are doubtful; see the notes after them.", "values": {"host_band_gap_eV": 2.14, "stable_charges": [1, 0], "transition_levels": [{"charges": "+1/0", "above_valence_band_eV": 2.11, "below_conduction_band_eV": 0.03, "kind": "shallow donor"}]}, "structure": {"cell": {"a": 4.225, "b": 5.631, "c": 13.301}, "sites": [["Y", "4i", 0, 0, 0.1658], ["Te", "2b", 0, 0.5, 0.5], ["Se", "4j", 0.5, 0, 0.3096]], "relaxed_in": "r²SCAN+rVV10", "starting_structure": "a calculated one, made by putting other elements into a structure from the Materials Project or the Crystallography Open Database and relaxing it with the learned potential PET-OMat"}, "ground_state": {"method": "r²SCAN+rVV10", "program": "our DFT code", "energy_above_hull_meV_per_atom": 14, "magnetic_order": "none"}, "notes_on_the_results": {"notes": ["VASP then ran HSE06 on two of the defect's structures and on the perfect cell, with the atoms held. Those are the states that were stable in r²SCAN or might become so, and the hybrid hasn't tested any other charge. The valence-band top is the perfect cell's highest level, moved by r²SCAN's step from its k-point to the true top, and the gap of 2.1 eV is HSE06's by our DFT code. These values leave out spin–orbit coupling, which narrows the ground state's gap by 0.15 eV.", "As the Fermi level rises through the gap, the defect's charge goes from +1 to 0. (+1/0) is shallow: no deeper state of its electron was found, and a hydrogen-like model with a calculated band mass of 0.4 free-electron masses binds it by roughly 0.027 eV. No negative state was found to be stable in the gap.", "Counting from the valence-band top, the study from r²SCAN+rVV10's energies, in the same gap, has (+1/0) shallow, about 0.027 eV from the conduction-band bottom by a hydrogen-like model.", "At a charge of +1, it has 3 Y at 2.41 to 2.46 Å, where Se had 4 Y at 2.84 Å (of which 1 Y is now 3.77 Å away), and lies 0.9 Å off the site.", "In HSE06 some of the charge is in a band at a charge of 0, so that state is left out.", "At a charge of −1 the extra electrons spread widely from each of the search's usual starting structures that settled in PBEsol, whose conduction band lies too low. So four distorted starting structures were relaxed again at a k-point where that band lies 0.27 eV higher. None gave a settled structure with those electrons localised in the gap. A DX centre isn't ruled out.", "These further numbers aren't settled. A state at a charge of 0 isn't counted, since some of the charge is in a band. If it is counted, then by HSE06's own states, at +1 and 0, (+1/0) lies 0.21 eV inside the conduction band. The energy of so spread an electron depends on the cell. At its one k-point, the perfect crystal's lowest empty level lies 0.40 eV above the conduction-band bottom, and the electron gains up to 0.08 eV by exchange with itself."], "on_the_method": {"known_error": "Twenty donors' levels were 0.13 eV from measured ones on average, but the eight deeper than 0.1 eV were 0.3 off and the worst 1.2."}}, "run_times": {"this_property": ["Our DFT code, r²SCAN single point, 2 runs (5 atoms): 6 s (64 k-points) and 6 s (240 k-points) on 4 vCPUs.", "Our DFT code, r²SCAN single point with band energies, 2 runs (5 atoms, 64 k-points): 5 s (bands at 9 k-points) and 10 s (bands at 78 k-points) on 4 vCPUs.", "Our DFT code, HSE06 single point with band energies (5 atoms, 72 k-points, bands at 5 k-points): 83 s on 16 vCPUs (Intel Xeon).", "Our DFT code, r²SCAN single point with band energies (5 atoms, 135 k-points, bands at 4 k-points): 10 s on 4 vCPUs (Intel Xeon).", "Our DFT code, r²SCAN DFPT Γ-point phonons, permittivity and Born charges with their ground state (5 atoms, 96 k-points, further k-points of its own for the field's response): 27 s on 16 vCPUs (Intel Xeon).", "pydefect, finite-size charge corrections, 10 runs: 1 to 2 s each on 4 vCPUs (AMD EPYC), summing to 19 s.", "Its runs, timed or not, include those on the perfect crystal, and the semilocal search for the defect's structures."]}}